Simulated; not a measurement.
{"material": "amorphous SiO₂/largely crystalline HfO₂ with an oxide layer of 50% Ge and 50% Sr", "family": "dipole layers between amorphous silica and largely crystalline hafnia", "design": {"dopant": "Ge", "codopant": "Sr", "share": 50}, "added_cations_1e14_per_cm2": {"Ge": 3.63, "Sr": 3.63}, "method": "Learned potentials made this structure. NEP89 quenched the two films, and PET-MAD relaxed them, and then, with every mass set to 25 u, melted the middle of the stack at 5000 K, held it at 3200 K for 4.5 ps, cooled it to 1400 K in 9 ps and then to 100 K, and relaxed it. r²SCAN at 500 eV (PAW, Γ point, dipole correction) then relaxed it for up to 12 steps, towards 0.12 eV/Å. Atoms tagged 0 stayed where the potentials put them, and those tagged 2 moved as one body. The undoped stacks' and crystalline oxides' values were calculated beforehand in the DFT code, with the same PAW files. A threshold shift is the vacuum step of a blank, which is the same stack with a layer of HfO₂, less this stack's.", "check_against_measurements": "This method missed its check: for six elements, differences between mean shifts were 0.32 V off, where 0.25 was allowed and predicting no change gives 0.44. That supports a large change's direction, and not its size. The other quantities are unchecked. No measured shift was compared for Ge. Measured with Sr alone, in other stacks: the most negative of five caps of unknown dose (Kirsch et al., Applied Physics Letters, 2008), whose shifts were 0.25 to 0.6 V in size (Sivasubramani et al., VLSI Symposium 2007).", "limits": "There is no silicon channel, gate metal or fixed charge, and the layer was put at the interface by hand. The potentials have no explicit long-range electrostatics. PET-MAD's energies favour large dipoles more than r²SCAN's do, so it probably exaggerates differences between layers. The slab's free faces can set its gap. The melt's height is fixed by an assumed volume for each oxide, which the added thickness mostly repeats.", "note": "This is one small glass. Its step scatters from glass to glass by 0.6 to 1.2 V, depending on the layer, so only the mean of many is a prediction. A state's shares are as the DFT code divides it among the atoms, and another division would give other shares.", "zero_of_the_shifts": "The blank only adds HfO₂ to HfO₂, which should shift nothing, yet its vacuum step lies 0.26 ± 0.05 V from that of the stack with no layer, for an unknown cause. So the zero of these shifts is unsure by about that much, and those from the blank were mostly more negative than the measured ones.", "threshold_shift_of_all_cells_V": {"mean": -0.64, "standard_error": 0.074, "cells": 128, "mean_from_the_stack_with_no_layer": -0.375}, "r2SCAN": {"vacuum_step_hafnia_less_silica_eV": 1.108, "slab_gap_eV": 3.048, "highest_filled_state_shares": {"O": 0.95, "Si": 0.0, "Hf": 0.0, "Sr": 0.01, "Ge": 0.03}, "lowest_empty_state_shares": {"O": 0.65, "Si": 0.34, "Hf": 0.0, "Sr": 0.01, "Ge": 0.0}, "threshold_shift_V": -2.657, "largest_force_left_eV_per_angstrom": 0.104, "dopants": {"Ge": {"effective_coordination_number": 4.19, "oxygen_bond_angstrom": 1.766, "share_of_its_oxygens_on_Si": 0.27, "share_of_its_oxygens_on_Hf": 0.6}, "Sr": {"effective_coordination_number": 5.12, "oxygen_bond_angstrom": 2.513, "share_of_its_oxygens_on_Si": 0.55, "share_of_its_oxygens_on_Hf": 0.4}}, "Si_O_Si_bridges": 44, "oxygens_on_one_Si": 8, "O_O_bonds": 0}, "structure_from_the_learned_potentials": {"cell_angstrom": [10.5, 10.5, 29.0], "elements": "O O Si O O O O O O O Si O O O Si Si O O Si Si O O Si Si O O Si O Si Si O Si Si Si Si Si O Si Si O Si O Si O O O O O Si O O O O O O Si O O O O O O O Si O O Si O O O O O Hf O O Hf O O O O O Hf Hf Hf O Hf O O O O Hf O O O Hf O O Hf Hf O O O O O O O Hf O O O Hf Hf Hf O O O O O O O O Hf O O O Hf Hf Hf O Hf O Hf O O Hf O O O O Hf Hf Hf O O O Sr O O O Ge O O Sr O O Ge Ge Sr O Sr O O O Ge", "tags": "01011101001011010000100101111100011100000000010100001111011111011111100021121221221111222221221111221121121221112112212122112112122221121122122111111111111111111111", "positions_angstrom": [[8.918, 8.432, 8.341], [6.804, 8.013, 13.365], [9.775, 1.052, 7.107], [7.033, 9.717, 9.889], [8.41, 8.026, 11.149], [5.748, 1.135, 11.291], [4.837, 8.443, 7.939], [9.054, 6.559, 12.97], [6.283, 1.078, 8.555], [0.777, 1.049, 6.52], [5.956, 6.635, 13.784], [5.702, 6.305, 5.511], [9.04, 9.134, 13.87], [5.085, 6.226, 9.881], [7.134, 6.383, 6.383], [2.624, 0.683, 10.302], [3.78, 4.45, 5.256], [2.109, 9.531, 5.395], [1.842, 8.138, 6.236], [5.511, 2.351, 7.909], [6.81, 5.712, 14.706], [2.535, 3.349, 7.209], [4.111, 5.93, 5.906], [8.839, 3.133, 10.382], [6.579, 3.515, 7.686], [9.393, 10.167, 10.696], [10.394, 0.848, 10.265], [3.18, 5.665, 11.646], [8.391, 8.069, 12.917], [8.522, 9.086, 9.904], [4.159, 5.885, 7.53], [8.142, 3.76, 7.408], [2.794, 3.078, 8.778], [1.25, 3.796, 14.202], [1.896, 4.685, 11.403], [0.201, 6.336, 13.014], [8.94, 2.442, 6.808], [2.239, 0.499, 6.093], [9.228, 8.556, 6.75], [8.087, 7.658, 5.981], [5.133, 6.892, 8.374], [8.111, 5.044, 6.383], [3.501, 2.99, 5.945], [4.367, 2.756, 8.978], [4.866, 2.257, 6.435], [10.267, 2.409, 10.742], [2.849, 6.98, 5.588], [4.956, 3.736, 11.365], [3.508, 9.333, 8.268], [3.264, 0.193, 7.374], [6.653, 6.576, 7.925], [2.259, 8.384, 7.805], [5.823, 5.981, 12.241], [0.128, 2.661, 14.652], [1.831, 3.628, 12.662], [4.698, 2.197, 11.95], [0.204, 7.961, 6.293], [2.178, 4.119, 9.876], [7.908, 1.846, 10.222], [1.005, 7.585, 13.454], [4.422, 7.037, 14.205], [3.304, 1.615, 11.381], [8.663, 4.085, 8.919], [6.716, 0.798, 10.073], [3.511, 9.901, 9.781], [8.378, 4.084, 11.539], [4.697, 5.352, 11.291], [2.092, 1.659, 9.112], [0.258, 5.085, 14.104], [9.102, 10.183, 6.498], [2.8, 1.732, 5.162], [9.939, 0.973, 8.727], [10.448, 8.041, 23.411], [5.278, 10.445, 20.108], [6.938, 2.375, 18.144], [6.948, 2.793, 23.413], [1.684, 5.206, 20.184], [1.701, 4.086, 23.785], [3.448, 1.318, 22.024], [4.484, 5.598, 16.664], [10.446, 9.292, 21.827], [3.448, 2.792, 23.411], [5.238, 1.127, 18.308], [10.477, 9.072, 19.738], [1.69, 2.596, 19.797], [8.775, 6.485, 18.649], [8.698, 1.647, 23.838], [3.448, 6.569, 22.026], [6.949, 6.568, 22.025], [8.696, 9.336, 23.785], [8.698, 5.456, 22.313], [8.653, 10.496, 20.166], [10.449, 6.57, 22.022], [1.697, 1.645, 23.836], [1.803, 1.042, 18.423], [9.016, 0.849, 16.326], [2.201, 7.242, 16.315], [0.005, 3.845, 19.645], [3.448, 8.042, 23.412], [5.197, 1.646, 23.837], [1.751, 10.412, 20.198], [10.373, 7.756, 17.995], [10.447, 1.319, 22.025], [5.098, 3.436, 15.857], [7.27, 7.762, 18.071], [5.198, 6.896, 23.837], [5.517, 6.65, 18.268], [6.947, 9.291, 21.829], [10.447, 4.043, 21.831], [7.026, 10.39, 18.129], [7.046, 9.102, 19.71], [8.657, 1.198, 18.429], [6.949, 8.041, 23.412], [1.631, 7.929, 19.868], [10.387, 5.238, 18.198], [5.194, 4.086, 23.786], [8.694, 4.088, 23.787], [0.008, 2.505, 17.763], [6.948, 1.319, 22.026], [5.151, 8.064, 16.667], [8.7, 6.895, 23.838], [5.198, 0.205, 22.312], [8.778, 7.916, 20.088], [8.795, 2.721, 19.794], [3.448, 4.042, 21.827], [3.39, 3.807, 19.699], [6.886, 3.782, 19.642], [1.696, 0.206, 22.31], [5.096, 2.632, 19.804], [5.198, 5.456, 22.313], [5.197, 9.336, 23.786], [8.696, 0.207, 22.312], [6.947, 4.041, 21.829], [5.108, 5.158, 19.968], [3.526, 8.915, 19.748], [1.696, 9.336, 23.783], [10.487, 0.026, 18.389], [8.749, 5.194, 20.226], [3.448, 9.29, 21.828], [10.448, 2.792, 23.413], [1.619, 6.531, 18.333], [1.697, 5.456, 22.313], [1.696, 6.896, 23.838], [5.26, 0.731, 16.193], [3.512, 2.446, 17.819], [0.584, 8.89, 15.378], [5.408, 7.934, 19.897], [3.456, 10.33, 18.284], [3.526, 7.201, 18.606], [5.564, 1.998, 15.015], [7.093, 5.24, 18.255], [7.159, 1.92, 14.426], [7.683, 5.938, 10.39], [1.454, 0.721, 16.294], [4.562, 2.091, 13.524], [3.6, 3.948, 16.608], [3.903, 7.118, 15.901], [8.258, 3.995, 14.011], [1.225, 0.139, 10.844], [7.103, 9.69, 15.672], [0.584, 5.628, 11.537], [2.635, 4.684, 17.972], [2.389, 3.903, 15.308], [0.024, 1.698, 16.143]]}, "structure_after_r2SCAN": {"cell_angstrom": [10.5, 10.5, 29.0], "elements": "O O Si O O O O O O O Si O O O Si Si O O Si Si O O Si Si O O Si O Si Si O Si Si Si Si Si O Si Si O Si O Si O O O O O Si O O O O O O Si O O O O O O O Si O O Si O O O O O Hf O O Hf O O O O O Hf Hf Hf O Hf O O O O Hf O O O Hf O O Hf Hf O O O O O O O Hf O O O Hf Hf Hf O O O O O O O O Hf O O O Hf Hf Hf O Hf O Hf O O Hf O O O O Hf Hf Hf O O O Sr O O O Ge O O Sr O O Ge Ge Sr O Sr O O O Ge", "tags": "01011101001011010000100101111100011100000000010100001111011111011111100021121221221111222221221111221121121221112112212122112112122221121122122111111111111111111111", "positions_angstrom": [[8.918, 8.432, 8.341], [6.979, 8.17, 12.838], [9.775, 1.052, 7.107], [7.093, 9.721, 9.874], [8.766, 8.029, 11.0], [5.715, 1.069, 11.242], [4.837, 8.443, 7.939], [9.293, 6.666, 12.904], [6.283, 1.078, 8.555], [0.777, 1.049, 6.52], [6.17, 6.904, 13.545], [5.702, 6.305, 5.511], [9.184, 9.223, 13.749], [5.169, 6.237, 9.871], [7.134, 6.383, 6.383], [2.612, 0.685, 10.318], [3.78, 4.45, 5.256], [2.109, 9.531, 5.395], [1.842, 8.138, 6.236], [5.511, 2.351, 7.909], [7.122, 6.274, 14.612], [2.535, 3.349, 7.209], [4.111, 5.93, 5.906], [8.83, 3.196, 10.42], [6.579, 3.515, 7.686], [9.327, 10.313, 10.722], [10.396, 0.916, 10.276], [3.306, 5.749, 11.568], [8.621, 8.161, 12.741], [8.607, 9.157, 9.866], [4.159, 5.885, 7.53], [8.142, 3.76, 7.408], [2.794, 3.078, 8.778], [1.54, 4.056, 13.991], [1.992, 4.84, 11.245], [0.453, 6.605, 12.807], [8.94, 2.442, 6.808], [2.239, 0.499, 6.093], [9.228, 8.556, 6.75], [8.087, 7.658, 5.981], [5.133, 6.892, 8.374], [8.111, 5.044, 6.383], [3.501, 2.99, 5.945], [4.367, 2.756, 8.978], [4.866, 2.257, 6.435], [10.265, 2.47, 10.717], [2.849, 6.98, 5.588], [4.991, 3.72, 11.305], [3.508, 9.333, 8.268], [3.264, 0.193, 7.374], [6.653, 6.576, 7.925], [2.259, 8.384, 7.805], [5.993, 5.888, 12.212], [0.341, 3.038, 14.45], [1.918, 3.736, 12.424], [4.727, 2.185, 11.901], [0.204, 7.961, 6.293], [2.218, 4.234, 9.74], [7.845, 1.953, 10.235], [1.154, 7.963, 13.051], [4.638, 7.346, 13.878], [3.306, 1.631, 11.365], [8.663, 4.085, 8.919], [6.746, 0.806, 10.072], [3.477, 9.9, 9.772], [8.473, 4.227, 11.533], [4.812, 5.341, 11.281], [2.075, 1.678, 9.13], [0.745, 5.468, 13.959], [9.102, 10.183, 6.498], [2.8, 1.732, 5.162], [9.939, 0.973, 8.727], [10.905, 8.247, 22.977], [5.705, 10.627, 19.698], [7.392, 2.601, 17.727], [7.405, 2.999, 22.979], [2.126, 5.404, 19.754], [2.158, 4.292, 23.351], [3.905, 1.524, 21.589], [4.854, 5.842, 16.227], [10.904, 9.498, 21.393], [3.905, 2.998, 22.977], [5.688, 1.337, 17.952], [10.908, 9.283, 19.312], [2.144, 2.795, 19.363], [9.207, 6.692, 18.227], [9.155, 1.853, 23.403], [3.905, 6.775, 21.591], [7.406, 6.774, 21.591], [9.154, 9.542, 23.351], [9.156, 5.662, 21.878], [9.128, 10.678, 19.74], [10.906, 6.776, 21.587], [2.154, 1.851, 23.401], [2.249, 1.248, 18.002], [9.37, 1.062, 15.941], [2.507, 7.486, 15.956], [0.447, 4.038, 19.234], [3.905, 8.248, 22.978], [5.655, 1.852, 23.403], [2.192, 10.61, 19.75], [10.784, 7.968, 17.578], [10.905, 1.525, 21.59], [5.552, 3.682, 15.446], [7.703, 7.979, 17.607], [5.656, 7.102, 23.403], [5.946, 6.841, 17.839], [7.404, 9.497, 21.394], [10.904, 4.249, 21.397], [7.46, 10.606, 17.778], [7.484, 9.282, 19.312], [9.085, 1.406, 18.056], [7.406, 8.247, 22.978], [2.057, 8.133, 19.46], [10.811, 5.434, 17.778], [5.651, 4.293, 23.352], [9.152, 4.294, 23.353], [0.397, 2.714, 17.404], [7.405, 1.525, 21.591], [5.477, 8.329, 16.311], [9.158, 7.101, 23.403], [5.655, 0.412, 21.878], [9.206, 8.106, 19.666], [9.23, 2.92, 19.413], [3.905, 4.248, 21.393], [3.838, 4.015, 19.283], [7.343, 4.002, 19.219], [2.154, 0.412, 21.876], [5.55, 2.841, 19.412], [5.655, 5.662, 21.879], [5.654, 9.542, 23.351], [9.154, 0.413, 21.878], [7.405, 4.247, 21.395], [5.557, 5.369, 19.489], [3.956, 9.118, 19.323], [2.153, 9.542, 23.349], [10.934, 0.216, 17.929], [9.176, 5.391, 19.784], [3.905, 9.496, 21.394], [10.905, 2.998, 22.979], [2.029, 6.73, 17.955], [2.154, 5.662, 21.879], [2.154, 7.102, 23.403], [5.762, 0.924, 15.879], [3.984, 2.662, 17.399], [0.856, 9.148, 15.123], [5.846, 8.122, 19.452], [3.896, 10.544, 17.859], [3.943, 7.4, 18.181], [5.927, 2.163, 14.678], [7.545, 5.438, 17.792], [7.392, 2.258, 13.828], [7.776, 6.03, 10.342], [1.845, 0.988, 15.851], [4.62, 2.048, 13.467], [4.035, 4.164, 16.213], [4.202, 7.389, 15.598], [8.43, 4.343, 14.092], [1.201, 0.164, 10.851], [7.416, 9.67, 15.501], [0.732, 5.838, 11.338], [3.05, 4.879, 17.56], [2.811, 4.049, 14.933], [0.378, 1.908, 15.799]]}, "run_times": ["melt and quench of 2 cells with the learned potential PET-MAD, 64 runs (164 atoms): 3,518 to 6,139 s each on 4 vCPUs (AMD EPYC).", "r²SCAN relaxation, 128 runs (164 atoms): 112 to 991 s each on 16 vCPUs (AMD EPYC, Intel Xeon).", "HSE06 single point, 4 runs (164 atoms): 433 to 729 s each on 16 vCPUs (AMD EPYC, Intel Xeon)."]}